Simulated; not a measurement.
{"series": "on Ru(0001), with a quarter layer of O in hcp hollows (2×2): MMe₃ dissociates at its bond to Me", "what_changes": "the central atom M", "about": "These values are gathered from the members' own records, and the series may have further members that aren't given here. A pair of members is compared in the methods that have both. The methods disagree on it if two put it in opposite orders, each by more than any stated margin, and it's otherwise too close to tell if one is within that margin. Signs are counted likewise. A percentage is null where the mean size is within the margin. Agreement between methods doesn't show that they're right.", "quantities": [{"quantity": "the reaction energy, in eV", "methods_and_checks": ["Plane-wave PAW DFT on slabs in the DFT code, with no zero-point terms. A learned potential proposed the structures, r²SCAN+rVV10 converged them, and any other method is a single point on those. This sort of step missed our check against measurements. Against 10 barriers from the gas to the dissociation of H₂, CH₄ and NH₃ on elemental metals, derived from experiments, r²SCAN+rVV10 was off by 0.34 eV on average (55% of their mean size), and too low in 9. Of 24 differences over 0.3 eV between those cases, r²SCAN+rVV10 had the right sign in 24, and was off by 0.26 eV (35%) on average. Most of the references are for a rigid face, where ours relaxes. That of H₂ on Ru is on the way in from the gas, where ours is a later saddle. No precursor was checked. RPBE has no dispersion term, so can put a state that dispersion binds, as it does a large adsorbed molecule, far too high. The methods' agreement is therefore also counted without it."], "members": [{"member": "Al (monomer)", "note": "Its own record lists a doubt.", "r²SCAN+rVV10": -2.34, "rev-vdW-DF2": -1.98, "RPBE": -0.39}, {"member": "In", "note": "Its own record lists a doubt. Its barrier is out of a deeper well, in which a bond has already changed.", "r²SCAN+rVV10": -2.3, "rev-vdW-DF2": -2.02, "RPBE": -0.56}], "agreement": {"margin": 0.03, "all methods but RPBE": {"on_each_member's_sign": {"agree": 2, "disagree": 0}, "on_each_pair's_order": {"agree": 0, "disagree": 1}}, "all methods": {"on_each_member's_sign": {"agree": 2, "disagree": 0}, "on_each_pair's_order": {"agree": 0, "disagree": 1}}, "rev-vdW-DF2 against r²SCAN+rVV10": {"on_each_member's_sign": {"agree": 2, "disagree": 0}, "on_each_pair's_order": {"agree": 0, "disagree": 1}, "mean_difference": 0.32, "mean_absolute_difference_as_percent_of_the_mean_size": 13.8, "mean_absolute_difference_in_changes_between_members_as_percent_of_their_mean_size": 200.0}, "RPBE against r²SCAN+rVV10": {"on_each_member's_sign": {"agree": 2, "disagree": 0}, "on_each_pair's_order": {"agree": 0, "disagree": 1}, "mean_difference": 1.84, "mean_absolute_difference_as_percent_of_the_mean_size": 79.5, "mean_absolute_difference_in_changes_between_members_as_percent_of_their_mean_size": 525.0}}}]}